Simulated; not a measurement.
{"series": "Scattering at the faces of Ir (fcc), with a thin quenched layer of SiO2 with about 4 more O atoms on each nm²", "what_changes": "the face", "about": "These values are gathered from the members' own records, and the series may have further members that aren't given here. A pair of members is compared in the methods that have both. The methods disagree on it if two put it in opposite orders, each by more than any stated margin, and it's otherwise too close to tell if one is within that margin. Signs are counted likewise. A percentage is null where the mean size is within the margin. Agreement between methods doesn't show that they're right.", "quantities": [{"quantity": "drift_lost", "methods_and_checks": ["Plane-wave PAW DFT in the DFT code gave the probabilities with which the face reflects each Bloch state at the Fermi level of a half-infinite crystal into each other one. Boltzmann's equation then gave what that costs a current along the face, with the crystal's own band velocities and one mean free path for all states. Nothing is fitted. Structures were relaxed in r²SCAN (with rVV10 under a sheet), in cells about 1 nm wide, but for steps and ordered layers. A learned potential first relaxed any defects and roughness, and annealed or melted any cover that was laid at random, which may have ordered. All methods share those structures. Faces and their endings were chosen by their geometry, and not by their energies. drift_lost is 0 for a face that keeps every electron's velocity along it, and 1 for a diffuse one, and it passes 1 where electrons are turned back. One minus it is the specularity that gives a thick film the same resistivity under Fuchs' boundary condition on this crystal's own Fermi surface. That isn't the one that the free-electron formula would fit, nor the share that keeps its wavevector. The added resistivity times the thickness is for one such face on a film that is much thicker than the mean free path, and doesn't depend on that path. Both are means over the current's directions in the face, unless one is named. A point defect's cross-section is the rise in drift_lost over the flat bare face's, times the area for each defect. The atoms are frozen. Left out are roughness on scales beyond the cell, any conduction by surface states or by a covering layer itself, collisions while an electron lingers at the face, and a thin film's own quantised bands. This method missed its lab check. The main method differed from 14 measured rises in resistivity of thin single-crystal films, of 6 elemental metals, by a factor of 1.8 on average (all too low), with a guessed roughness or cover and the other face diffuse. In the one magnet it was over fourfold too low. It differed from 12 measured effects of covering or roughening a face by a factor of 2.0 on average, and on differences between one metal's covers did hardly better than predicting none. Nearly all of those measurements are from one laboratory. No compound has a firm check. Earlier calculations of scattering at faces missed too. For adsorbates in eight small cells, a cutoff of 570 eV, a thicker slab and a denser self-consistent mesh each moved drift_lost by at most 1.5%, four times the summed k-points by at most 3% (but one bare face's by 7%), and a deeper and finer relaxation by at most 6%. Cells 1.5 times as wide moved it by at most 3% for four rough faces and by +13% for an oxidised one, and raised four lone adsorbates' cross-sections by 0 to 23%. A smearing of 0.2 eV can itself change a face's reflections. Quantum wave packets, in tight-binding models fitted to DFT, were run on wide unrelaxed films 4 to 10 nm thick, with a lifetime of 15 fs. Their rise over the bulk's resistivity was the following multiple of this model's for the same finite film: 1.07 to 1.4 for rough Cu(111) and Cu(100), 1.4 to 1.6 for rough Rh(111), 1.6 to 2.4 for rough Mo(100), 0.8 to 0.9 for flat Cu(111), 1.2 to 1.3 for flat Rh(111), and 1.6 to 1.9 for flat Mo(100). On flat Cu(100) they gave a rise of 2 to 4%, where this model gives under 0.5%."], "members": [{"member": "Ir(111)"}, {"member": "Ir(100)"}]}, {"quantity": "one face's added resistivity times the film's thickness, in µΩ cm nm", "methods_and_checks": ["Plane-wave PAW DFT in the DFT code gave the probabilities with which the face reflects each Bloch state at the Fermi level of a half-infinite crystal into each other one. Boltzmann's equation then gave what that costs a current along the face, with the crystal's own band velocities and one mean free path for all states. Nothing is fitted. Structures were relaxed in r²SCAN (with rVV10 under a sheet), in cells about 1 nm wide, but for steps and ordered layers. A learned potential first relaxed any defects and roughness, and annealed or melted any cover that was laid at random, which may have ordered. All methods share those structures. Faces and their endings were chosen by their geometry, and not by their energies. drift_lost is 0 for a face that keeps every electron's velocity along it, and 1 for a diffuse one, and it passes 1 where electrons are turned back. One minus it is the specularity that gives a thick film the same resistivity under Fuchs' boundary condition on this crystal's own Fermi surface. That isn't the one that the free-electron formula would fit, nor the share that keeps its wavevector. The added resistivity times the thickness is for one such face on a film that is much thicker than the mean free path, and doesn't depend on that path. Both are means over the current's directions in the face, unless one is named. A point defect's cross-section is the rise in drift_lost over the flat bare face's, times the area for each defect. The atoms are frozen. Left out are roughness on scales beyond the cell, any conduction by surface states or by a covering layer itself, collisions while an electron lingers at the face, and a thin film's own quantised bands. This method missed its lab check. The main method differed from 14 measured rises in resistivity of thin single-crystal films, of 6 elemental metals, by a factor of 1.8 on average (all too low), with a guessed roughness or cover and the other face diffuse. In the one magnet it was over fourfold too low. It differed from 12 measured effects of covering or roughening a face by a factor of 2.0 on average, and on differences between one metal's covers did hardly better than predicting none. Nearly all of those measurements are from one laboratory. No compound has a firm check. Earlier calculations of scattering at faces missed too. For adsorbates in eight small cells, a cutoff of 570 eV, a thicker slab and a denser self-consistent mesh each moved drift_lost by at most 1.5%, four times the summed k-points by at most 3% (but one bare face's by 7%), and a deeper and finer relaxation by at most 6%. Cells 1.5 times as wide moved it by at most 3% for four rough faces and by +13% for an oxidised one, and raised four lone adsorbates' cross-sections by 0 to 23%. A smearing of 0.2 eV can itself change a face's reflections. Quantum wave packets, in tight-binding models fitted to DFT, were run on wide unrelaxed films 4 to 10 nm thick, with a lifetime of 15 fs. Their rise over the bulk's resistivity was the following multiple of this model's for the same finite film: 1.07 to 1.4 for rough Cu(111) and Cu(100), 1.4 to 1.6 for rough Rh(111), 1.6 to 2.4 for rough Mo(100), 0.8 to 0.9 for flat Cu(111), 1.2 to 1.3 for flat Rh(111), and 1.6 to 1.9 for flat Mo(100). On flat Cu(100) they gave a rise of 2 to 4%, where this model gives under 0.5%."], "members": [{"member": "Ir(111)"}, {"member": "Ir(100)"}]}]}